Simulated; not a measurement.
{"formula": "SmMn2O5", "space_group": "Pbam", "property": "band gap", "method": {"name": "HSE06, without phonons or spin–orbit coupling", "program": "our DFT code", "known_error": "In our tests on 44 magnetic insulators of 3d metals, HSE06 missed the measured gap, mostly an edge of absorption, by 0.7 eV on average, and was usually too wide."}, "notes": ["Whether the gap is direct is judged in the zone of the magnetic cell, which is twice as large as the crystal's primitive cell and folds its bands.", "Real 4f levels can lie within the gap, and absorb light below it.", "Excitations within a partly filled d shell can absorb light far below this gap.", "The remaining notes are on the crystal's structure and ground state.", "Sm is calculated as trivalent, with its 4f electrons held in the core, so their moment and levels are left out. Its PAW file is pslibrary's, regenerated with an added f projector that was set by agreement with VASP.", "Sm's empty 4f level may really lie below the conduction band, and narrow the gap.", "r²SCAN+U can choose the wrong magnetic order, or give one to a crystal that really has none."], "values": {"band_gap_eV": 3.1, "gap_type": "indirect", "least_direct_gap_eV": 3.13, "sizes_of_the_largest_moments_within_atomic_spheres_μB": {"Mn": 3.28}}, "structure": {"cell": {"a": 7.407, "b": 8.589, "c": 5.711}, "sites": [["Sm", "4g", 0.1395, 0.3279, 0], ["Mn", "4e", 0, 0, 0.2565], ["Mn", "4h", 0.0883, 0.6497, 0.5], ["O", "4f", 0, 0.5, 0.2755], ["O", "4g", 0.1592, 0.0531, 0], ["O", "4h", 0.1516, 0.0643, 0.5], ["O", "8i", 0.1006, 0.7941, 0.2467]], "relaxed_in": "r²SCAN+U (U = 1.7 eV on Mn)", "starting_structure": "a calculated one from the Materials Project"}, "ground_state": {"method": "r²SCAN+U", "program": "our DFT code", "energy_above_hull_meV_per_atom": 0, "band_gap_eV": 1.8, "magnetic_order_without_4f_moments": "antiferromagnetic"}, "run_times": {"this_property": ["Our DFT code, HSE06 single point with band energies (64 atoms, 8 k-points, bands at 7 k-points, spin-polarised): 24 min on 32 vCPUs (AMD EPYC)."]}}